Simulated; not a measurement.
{"formula": "Ag4P2S7", "space_group": "C2/c", "property": "point defect", "of": {"defect": "N on S's site", "site": ["S", "4e", 0, -0.0024, 0.25]}, "method": {"name": "HSE06 supercell at one k-point, with the atoms held where r²SCAN left them after a search in PBEsol, and corrected for its size", "program": "VASP 6.6.1, with our DFT code for the band gap and the permittivities, and pydefect 0.10.1 for the correction"}, "notes": ["The remaining notes are on the crystal's structure and ground state.", "r²SCAN puts Cu's and Ag's filled d levels too high, so such a compound's gap is typically 0.6 to 1.1 eV too narrow, and can close."], "caution": "Some of these results are doubtful; see the notes after them.", "structure": {"cell": {"a": 10.881, "b": 6.547, "c": 16.333, "beta": 106.73}, "sites": [["Ag", "8f", 0.0394, 0.2153, 0.0538], ["Ag", "8f", 0.2421, 0.2084, 0.662], ["P", "8f", 0.1088, 0.1779, 0.8567], ["S", "4e", 0, -0.0024, 0.25], ["S", "8f", 0.0047, 0.3654, 0.5993], ["S", "8f", 0.1731, 0.064, 0.4359], ["S", "8f", 0.2439, 0.1786, 0.1766]], "relaxed_in": "r²SCAN", "starting_structure": "a measured one from the Crystallography Open Database"}, "values": {"stable_charges": null, "transition_levels": null}, "ground_state": {"method": "r²SCAN", "program": "our DFT code", "energy_above_hull_meV_per_atom": 0, "magnetic_order": "none"}, "notes_on_the_results": {"notes": ["Charges from +1 to −1 were calculated, in a supercell of 78 atoms whose images lie 10.9 Å apart. There, at one mean-value k-point, away from Γ, VASP relaxed ten defect structures with PBEsol, and then, with r²SCAN, the best at each charge that the defect held. A relaxation stops, often at its first step in the second functional, once it is predicted to gain under 4 meV more in the first or 8 meV in the second, and that gain is counted. One that runs out of steps may have up to 50 meV left. The size correction (after Kumagai and Oba) uses a static permittivity of 8.6 to 11.7 by axis. Of three sites it is on the one that is lowest at a charge of −1, by 1.68 and 1.84 eV in PBEsol. Its other charges were started only there, and on another site its levels may differ. Of the four sites that S has, only three were calculated.", "VASP then ran HSE06 on three of the defect's structures and on the perfect cell, with the atoms held. Those are the states that were stable in r²SCAN or might become so, and the hybrid hasn't tested any other charge. The valence-band top is the perfect cell's highest level, moved by r²SCAN's step from its k-point to the true top, and the gap of 2.9 eV is HSE06's by our DFT code.", "Its levels in HSE06 aren't settled, since not every run finished soundly.", "Counting from the valence-band top, the study from r²SCAN's energies, in the same gap, has (0/−1) at 0.15 eV.", "These further numbers aren't settled. By HSE06's own states, at 0 and −1, (0/−1) lies 0.25 eV above the valence-band top. The energy of so spread a hole depends on the cell. At its one k-point, the perfect crystal's highest filled level lies 0.07 eV below the valence-band top, and the hole gains up to 0.08 eV by exchange with itself."], "on_the_method": {"known_error": "Only two deep acceptors' levels were checked, which were 0.06 and 0.13 eV deeper than measured."}}, "run_times": {"this_property": ["Our DFT code, r²SCAN single point (26 atoms, 15 k-points): 15 s on 4 vCPUs (AMD EPYC).", "Our DFT code, HSE06 single point with band energies (26 atoms, 15 k-points, bands at 2 k-points): 4.5 min on 16 vCPUs (AMD EPYC).", "Our DFT code, r²SCAN single point with band energies (26 atoms, 36 k-points, bands at 4 k-points): 11 s on 16 vCPUs (AMD EPYC).", "Our DFT code, r²SCAN DFPT Γ-point phonons, permittivity and Born charges with their ground state (26 atoms, 32 k-points, further k-points of its own for the field's response): 2.5 min on 16 vCPUs (AMD EPYC).", "pydefect, finite-size charge corrections, 14 runs: 2 to 4 s each on 4 vCPUs, summing to 38 s.", "Its runs, timed or not, include those on the perfect crystal, and the semilocal search for the defect's structures."]}}